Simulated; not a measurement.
{"formula": "YbAu2Si2", "space_group": "I4/mmm", "property": "electric field gradients and quadrupole couplings", "method": {"name": "r²SCAN", "program": "dft", "known_error": "These runs use's own PAW data, which differ from the ground state's."}, "notes": ["The gradients are for atoms at rest. Vzz is the tensor's principal value of largest size. A coupling is the size of eQVzz/h, for the isotope's tabulated quadrupole moment Q (Stone, IAEA, INDC(NDS)-0833, 2021).", "Spin–orbit coupling is left out, which can move the gradients at and beside Yb and Au. In our tests it moved some heavy elements' by next to nothing, and Bi's in Bi₂Se₃ by over half.", "The remaining notes are on the crystal's structure and ground state.", "r²SCAN binds trivalent Yb too weakly, by about 0.6 eV for each Yb atom beyond its usual error, and divalent YbCl₂ by 0.4, in our tests against measurement. It also puts Yb's filled 4f levels too high, which narrows the gap of a compound of divalent Yb or closes it."], "caution": "Some of these results are doubtful; see the notes after them.", "values": {"sites": {"Yb": {"Vzz_1e21_V_per_m2": null}, "Au": {"Vzz_1e21_V_per_m2": -8.68, "asymmetry": 0.0, "Vzz_axis": "along c", "isotope": "197Au", "quadrupole_coupling_size_MHz": 115, "highest_NQR_line_MHz": 57.4}, "Si": {"Vzz_1e21_V_per_m2": -0.49, "asymmetry": 0.0}}}, "structure": {"cell": {"a": 4.281, "c": 10.079}, "sites": [["Yb", "2a", 0, 0, 0], ["Au", "4d", 0, 0.5, 0.25], ["Si", "4e", 0, 0, 0.3868]], "relaxed_in": "r²SCAN", "starting_structure": "a calculated one from the Materials Project"}, "ground_state": {"method": "r²SCAN", "program": "dft", "energy_above_hull_meV_per_atom": 0, "magnetic_order": "none"}, "notes_on_the_results": {"notes": ["In 10²¹ V/m², Vzz comes out as −0.68 (asymmetry 0.00) at Yb. That isn't given as a value, since the f shell may be partly filled, and this calculation can't be relied on for which of its orbitals are filled.", "By Löwdin's projections in the DFT code, Au's d orbitals hold 9.58 electrons, and dxy + dx²−y² − (dxz + dyz)/2 − dz² is +0.03, with z along the axis of Vzz. These counts move charge from anions to cations, so they compare only between sites with like neighbours, and to about 0.03 electron. A positive imbalance makes Vzz more positive, but uneven p orbitals, which aren't counted, often outweigh it.", "The gradient at Au is less sure than the known error says. Those of linear gold(I) were 11 to 38% too small, and those of square-planar gold(III) up to 1.9 mm/s off, most of all where the measured one is near zero.", "At Si, a coarser mesh of k-points may change the gradient by up to a quarter, or by 0.04 × 10²¹ V/m² where it is small.", "The remaining notes are on the crystal's structure and ground state.", "Spin–orbit coupling takes the ground state's density of states at the Fermi level from 0.41 to 0.60 per eV per atom. So large a change may come from a sharp peak, and is then unreliable."]}, "run_times": {"this_property": ["r²SCAN single point with electric field gradients (5 atoms, 4,608 k-points): 91 s on 4 vCPUs (Intel Xeon).", "r²SCAN single point with electric field gradients on a coarser k-mesh as a check (5 atoms, 2,025 k-points): 14 s on 4 vCPUs (Intel Xeon).", "r²SCAN single point (5 atoms, 972 k-points): 17 s on 4 vCPUs (AMD EPYC).", "Together these used 8.1 vCPU-minutes."]}}